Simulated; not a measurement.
{"formula": "Zr2GaSb3", "space_group": "P-4m2", "property": "plasma frequency and Fermi velocity", "method": {"name": "r²SCAN", "program": "The DFT code and BoltzTraP2 26.3.1", "known_error": "In our tests on 28 metals, its plasma frequencies missed the measured ones by 13% in the median and were mostly too high, most of all in the magnets Fe and FeSn, at 1.7 and 2.6 times the measured."}, "notes": ["BoltzTraP2 interpolated the bands from 147 irreducible k-points. The sums over the Fermi surface are at 300 K, without spin–orbit coupling. The plasma frequency is Drude's, unscreened. All electrons are taken to have one mean free path λ, which isn't calculated. Correlations that make electrons heavier are left out."], "structure": {"cell": {"a": 3.928, "c": 8.781}, "sites": [["Zr", "2g", 0, 0.5, 0.2607], ["Ga", "1a", 0, 0, 0], ["Sb", "1b", 0.5, 0.5, 0], ["Sb", "2g", 0, 0.5, 0.6147]], "relaxed_in": "r²SCAN", "starting_structure": "a calculated one, made by putting other elements into a structure from the Materials Project or the Crystallography Open Database and relaxing it with the learned potential PET-OMat"}, "values": {"plasma_frequency_eV": 3.88, "rms_fermi_velocity_1e5_m_per_s": 6.34, "resistivity_times_mean_free_path_1e-16_ohm_m2": 22.6, "lowest_plasma_frequency_eV": 1.69, "highest_plasma_frequency_eV": 4.59, "resistivity_times_mean_free_path_along_best_axis_1e-16_ohm_m2": 16.2, "resistivity_times_mean_free_path_along_worst_axis_1e-16_ohm_m2": 107}, "ground_state": {"method": "r²SCAN", "program": "dft", "energy_above_hull_meV_per_atom": 0, "magnetic_order": "none"}, "notes_on_the_results": {"notes": ["The plasma frequency is 4.59 eV in the ab plane and 1.69 along c, with a root mean square of 3.88. On their own k-mesh, these sums have 0.32 states per eV and atom at the Fermi level.", "The resistivity times λ is 16.2 × 10⁻¹⁶ Ω m² in the ab plane and 107 along c, with a harmonic mean of 22.6."]}, "run_times": {"this_property": ["r²SCAN single point with band energies, 2 runs (6 atoms, 294 k-points): 16 s (bands at 72 k-points) and 26 s (bands at 147 k-points) on 4 vCPUs (AMD EPYC).", "r²SCAN single point with band energies (6 atoms, 294 k-points, bands at 320 k-points): 21 s on 16 vCPUs (AMD EPYC).", "BoltzTraP2, band interpolation and Boltzmann transport, 2 runs (6 atoms, 4 bands): 5 s (72 irreducible k-points) and 5 s (147 irreducible k-points) on 4 vCPUs (AMD EPYC).", "Together these used 9.1 vCPU-minutes."]}}